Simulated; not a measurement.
{"formula": "Zr3Ni5", "space_group": "Cmcm", "property": "relaxed structure and formation energy", "method": {"name": "r²SCAN", "program": "dft", "known_error": "On alloys and other crystals with few anions or none in our tests, it missed measured formation enthalpies by 0.05 eV per atom and volumes by 1.5% on average. Its competing phases and elements may have used any of our builds. Put on one zero, their energies agreed within 0.13 meV per atom in nine of ten, but about one magnetic run in fifty ended in another state."}, "notes": ["A learned potential took the relaxation's first steps, and DFT finished it. No distortion of lower symmetry was looked for, except any that an order of spins or orbitals brings, so the crystal may be unstable against one.", "The hull is built from a list of measured and predicted phases of these elements, in the same method. Most of those were relaxed by a learned potential and then loosely by DFT, which in a few left the potential's cell as it was.", "In our tests the cohesive energies of 22 transition metals missed by 0.4 eV per atom on average, and a compound carries its elements' errors in proportion.", "The states at the Fermi level are averaged over about 0.1 eV.", "A label such as Zr1 counts that element's sites, in the structure's order.", "The formation energy is relative to ω-Zr (lower in r²SCAN than its usual form) and ferromagnetic fcc Ni.", "Our list of phases has no other structure of this formula, so none was compared."], "structure": {"cell": {"a": 8.246, "b": 6.401, "c": 8.944}, "sites": [["Zr", "4c", 0, 0.1507, 0.25], ["Zr", "8e", 0.2983, 0, 0], ["Ni", "4c", 0, 0.5503, 0.25], ["Ni", "8f", 0, 0.1749, 0.5575], ["Ni", "8g", 0.2146, 0.7955, 0.25]], "relaxed_in": "r²SCAN", "before_relaxation": {"source": "a calculated one from the Alexandria database", "space_group": "Cmcm", "cell": {"a": 8.324, "b": 6.447, "c": 9.022}, "sites": [["Zr", "4c", 0, 0.1475, 0.25], ["Zr", "8e", 0.2982, 0, 0], ["Ni", "4c", 0, 0.5484, 0.25], ["Ni", "8f", 0, 0.176, 0.5558], ["Ni", "8g", 0.2148, 0.7961, 0.25]]}}, "values": {"formation_energy_eV_per_atom": -0.415, "energy_above_hull_meV_per_atom": 33, "cohesive_energy_eV_per_atom": 5.46, "band_gap_eV": 0.0, "states_at_fermi_level_per_eV_per_atom": 0.68, "unenhanced_sommerfeld_coefficient_mJ_per_K2_per_mol_of_atoms": 1.6, "density_g_per_cm3": 7.98, "volume_Å3_per_atom": 14.75, "magnetic_order": "none", "dimensions_of_bonding": 3, "is_polar": false, "nearest_neighbours_Å": {"Ni–Ni": 2.36, "Zr–Ni": 2.53}, "neighbours": {"Zr1": "9 Ni at 2.53 to 2.88 Å and 4 Zr at 3.46 Å", "Zr2": "10 Ni at 2.68 to 2.93 Å and 5 Zr (2 at 3.30, 1 at 3.33 and 2 at 3.46 Å)", "Ni1": "6 Ni (2 at 2.36, 2 at 2.46 and 2 at 2.86 Å) and 5 Zr (1 at 2.56 and 4 at 2.81 Å)", "Ni2": "4 Ni (2 at 2.46 and 2 at 2.48 Å) and 6 Zr (1 at 2.70, 2 at 2.71 and 3 at 2.75 Å)", "Ni3": "4 Ni (1 at 2.36, 2 at 2.48 and 1 at 2.86 Å) and 6 Zr at 2.53 to 2.93 Å"}, "lowest_mixture_of_other_formulas": [{"formula": "ZrNi3", "space_group": "P6_3/mmc", "share_of_atoms": 0.5, "formation_energy_eV_per_atom": -0.441, "structure_is_from": "the Materials Project"}, {"formula": "ZrNi", "space_group": "Cmcm", "share_of_atoms": 0.5, "formation_energy_eV_per_atom": -0.456, "structure_is_from": "the Materials Project"}], "energy_above_that_mixture_meV_per_atom": 33}, "notes_on_the_results": {"notes": ["The relaxed crystal is itself among the listed phases, one from Alexandria.", "No lower state came from starting with parallel or opposed spins."]}, "run_times": {"relaxation_and_ground_state": ["The learned potential PET-OMat, first guess at the structure, which DFT may not use (16 atoms): 8 s on 4 vCPUs (Intel Xeon).", "r²SCAN single point, 2 runs (16 atoms): 15 s (144 k-points, light settings) and 22 s (48 k-points, spin-polarised) on 4 vCPUs (AMD EPYC).", "r²SCAN single point, 9 runs: from 9 s (16 atoms, 144 k-points, spin-polarised, light settings) to 32 s (32 atoms, 72 k-points, spin-polarised, light settings) on 16 vCPUs (AMD EPYC), summing to 2.4 min.", "r²SCAN relaxation (16 atoms, 180 k-points, 6 steps): 14 s on 16 vCPUs (AMD EPYC).", "r²SCAN single point with band energies (16 atoms, 192 k-points, bands at 184 k-points): 22 s on 16 vCPUs (AMD EPYC).", "Together these used 51 vCPU-minutes."]}}